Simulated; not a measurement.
{"formula": "ZrIrIn", "space_group": "P-62m", "property": "magnetic ground state among collinear orders", "method": {"name": "r²SCAN", "program": "dft", "known_error": "On metals with no moment on V to Ni or in an f shell in our tests, it told rightly whether a magnet has a net moment or is an antiferromagnet in 4 of 7, gave moments to 7 of 18 that have no magnetic order, and made weak magnets' moments several times too large. Its competing phases and elements may have used any of our builds. Put on one zero, their energies agreed within 0.13 meV per atom in nine of ten, but about one magnetic run in fifty ended in another state."}, "notes": ["The moments are spins alone, and a site's is that within a sphere whose radius is about 0.4 of its atom's shortest bond.", "A label such as Ir1 counts that element's sites, in the structure's order.", "The values with spin–orbit coupling rest on a further run, with no atom moved and the spins started along c. All the others leave it out.", "The polarisation is averaged over about 0.1 eV."], "caution": "Some of these results are doubtful; see the notes after them.", "values": {"magnetic_order": "ferromagnetic", "kind_of_order_is_decided_in_this_method": false, "net_moment_μB_per_formula_unit": 0.08, "magnetisation_T": 0.017, "site_moments_μB": {"Ir1": 0.23}, "spin_polarisation_at_fermi_level_percent": 23, "with_spin_orbit": {"sizes_of_spin_moments_μB": {"Ir": {"from": 0.01, "to": 0.18}}, "net_spin_moment_μB_per_formula_unit": 0.07}, "without_it_on_the_same_k_points": {"sizes_of_spin_moments_μB": {"Ir": {"from": 0.02, "to": 0.23}}, "net_spin_moment_μB_per_formula_unit": 0.09}, "list_of_orders": [{"order": "parallel spins", "energy_meV_per_magnetic_atom": 0}, {"order": "spins opposed in 2/3 of the Ir1–Ir1 pairs at 7.68 Å", "energy_meV_per_magnetic_atom": 2.0}, {"order": "no moments", "energy_meV_per_magnetic_atom": 19.5}]}, "structure": {"cell": {"a": 7.683, "c": 3.324}, "sites": [["Zr", "3f", 0.3903, 0, 0], ["Ir", "1a", 0, 0, 0], ["Ir", "2d", "1/3", "2/3", 0.5], ["In", "3g", 0.7216, 0, 0.5]], "relaxed_in": "r²SCAN", "starting_structure": "a calculated one from the Open Quantum Materials Database"}, "ground_state": {"method": "r²SCAN", "program": "dft", "energy_above_hull_meV_per_atom": 4}, "notes_on_the_results": {"notes": ["By their coarse meshes of k-points, the list's energies can be several meV off.", "The magnetic order is undecided, since the lowest states are too close to rank with confidence. The values are for one of them. DFT often gives a metal weak moments that the real one lacks, so this one's may not be real.", "This is the lowest state found from six collinear starts. The list's distances and energies, per magnetic atom, are from rougher runs with fewer k-points, on the structure relaxed from parallel spins. With the full k-points, and relaxed only where that promised a gain, the best other state lies 1.4 meV per magnetic atom higher. The atoms that count as magnetic here are 1/3 of the Ir.", "Spin–orbit coupling takes the ground state's density of states at the Fermi level from 0.29 to 0.22 per eV per atom."]}}